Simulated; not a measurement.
{"formula": "NaPrTe2", "space_group": "Fd-3m", "property": "self-trapping of a carrier as a small polaron", "of": {"carrier": "hole"}, "method": {"name": "r²SCAN+rVV10 supercell at one k-point, searched from several distortions in PBEsol, with the carrier's self-interaction avoided by taking its energy from an orbital of the distorted, neutral cell and its forces from a run with a twentieth of it, and corrected for the cell's size", "program": "VASP 6.6.1, with our DFT code for the permittivities, and pydefect 0.10.1 for the correction", "known_error": "In 34 cases in oxides and halides, of which only three were free holes, it agreed with measurement on whether a carrier traps itself."}, "notes": ["The values leave out spin–orbit coupling.", "The remaining notes are on the crystal's structure and ground state.", "Pr is calculated as trivalent, with its 4f electrons held in the core, so their moment and levels are left out. Its PAW file is pslibrary's, regenerated with an added f projector that was set by agreement with VASP.", "The gap in r²SCAN+rVV10 is typically 20 to 30% too narrow, by our tests.", "With spin–orbit coupling a gap in r²SCAN+rVV10 is usually too narrow, so it needn't be nearer the real one than the gap without.", "The ground state's values with spin–orbit coupling are our DFT code's without it, plus the changes that VASP finds in r²SCAN, since our DFT code can't add it with our PAW files that hold 4f electrons in the core."], "caution": "The crystal's structure or ground state is in some doubt; see the notes after the results.", "values": {"trapping_energy_eV": 0.0}, "structure": {"origin_choice": 2, "cell": {"a": 12.869}, "sites": [["Na", "16c", 0, 0, 0], ["Pr", "16d", 0.5, 0.5, 0.5], ["Te", "32e", 0.2516, 0.2516, 0.2516]], "relaxed_in": "r²SCAN+rVV10", "starting_structure": "a measured one from the Crystallography Open Database"}, "ground_state": {"method": "r²SCAN+rVV10", "program": "our DFT code", "energy_above_hull_meV_per_atom": 0, "magnetic_order_without_4f_moments": "none"}, "notes_on_the_results": {"notes": ["The supercell has 64 atoms, and its images lie 12.9 Å apart. In that cell, at one mean-value k-point, away from Γ, VASP relaxed three starting distortions with PBEsol, and then with r²SCAN+rVV10 the lowest that stayed localised and the likeliest that didn't. In r²SCAN+rVV10, at that k-point, the undistorted cell's highest filled orbital is 95% on Te, counting only what lies within spheres about the atoms.", "No self-trapped hole was found. Held on a pair of Te that were 4.50 Å apart, it costs 0.40 eV more than a free hole at the valence-band top, and is on the verge of spreading out. So the trapping energy is given as 0. A large polaron, wider than the cell, isn't ruled out.", "A starting distortion around a single atom was calculated for Te, and for no other element. The 4f shell of Pr is frozen, so the hole can't go into it here. If it does in the real crystal, it is trapped more deeply.", "The remaining notes are on the crystal's structure and ground state.", "The ground state's band edges weren't searched for again with spin–orbit coupling, so its gap with that may be too wide."]}, "run_times": {"this_property": ["Our DFT code, r²SCAN single point, 2 runs (16 atoms): 5 s (16 k-points) and 10 s (4×4×4 k-mesh) on 4 vCPUs.", "Our DFT code, r²SCAN single point with band energies, 2 runs (16 atoms, 16 k-points): 9 s (bands at 2 k-points) and 35 s (bands at 22 k-points) on 4 vCPUs (Intel Xeon).", "Our DFT code, r²SCAN DFPT Γ-point phonons, permittivity and Born charges with their ground state (16 atoms, 4×4×4 k-mesh, 6×6×6 k-mesh for the field's response in a reduced basis): 2.1 min on one H100 GPU.", "pydefect, finite-size charge corrections, 4 runs: 2 to 3 s each on 4 vCPUs (Intel Xeon), summing to 9 s."]}}